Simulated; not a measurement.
{"formula": "ZnMn3O6", "space_group": "P2_1/c", "property": "electric field gradients and quadrupole couplings", "method": {"name": "r²SCAN+U (U = 1.7 eV on Mn)", "program": "dft", "known_error": "In our tests on 74 crystals, none a known magnet or with a U, 83 quadrupole couplings lay typically 10% from the measured ones, but small ones can be far off, and in four salts with nearly degenerate d orbitals Fe's Mössbauer splittings were mostly 1.6 to 3 times too large."}, "notes": ["The gradients are for atoms at rest. Vzz is the tensor's principal value of largest size. A coupling is the size of eQVzz/h, for the isotope's tabulated quadrupole moment Q (Stone, IAEA, INDC(NDS)-0833, 2021). A site's number counts its element's sites in the structure's order.", "The gradients are those of the magnetic state, whose order, uneven filling of the orbitals or slight distortion can give a site a gradient or an asymmetry that the structure's symmetry forbids. Where it makes a site's atoms differ, the largest is given. An NQR line leaves out the hyperfine field of that order, which would split it.", "The remaining notes are on the crystal's structure and ground state.", "In our tests on oxides, the gap in r²SCAN with a U missed measured ones by 0.5 eV on average, and was about as often too wide as too narrow.", "r²SCAN+U can choose the wrong magnetic order, or give one to a crystal that really has none."], "caution": "Some of these results are doubtful; see the notes after them.", "values": {"sites": {"Zn": {"Vzz_1e21_V_per_m2": 14.7, "asymmetry": 0.86, "isotope": "67Zn", "quadrupole_coupling_size_MHz": 43.4, "highest_NQR_line_MHz": 11.8}, "Mn1": {"Vzz_1e21_V_per_m2": -3.19, "asymmetry": 0.9, "Vzz_axis": "at 16° to its shortest bond (to O)", "isotope": "55Mn", "quadrupole_coupling_size_MHz": 25.5, "highest_NQR_line_MHz": 6.86}, "Mn2": {"Vzz_1e21_V_per_m2": -2.51, "asymmetry": 0.46, "Vzz_axis": "at 80° to its shortest bond (to O)", "isotope": "55Mn", "quadrupole_coupling_size_MHz": 20.0, "highest_NQR_line_MHz": 5.79}, "O1": {"Vzz_1e21_V_per_m2": -8.59, "asymmetry": 0.19, "isotope": "17O", "quadrupole_coupling_size_MHz": 5.32, "highest_NQR_line_MHz": 1.58}, "O2": {"Vzz_1e21_V_per_m2": -7.13, "asymmetry": 0.44, "isotope": "17O", "quadrupole_coupling_size_MHz": 4.41, "highest_NQR_line_MHz": 1.28}, "O3": {"Vzz_1e21_V_per_m2": -5.29, "asymmetry": 0.35, "isotope": "17O", "quadrupole_coupling_size_MHz": 3.27, "highest_NQR_line_MHz": 0.96}}}, "structure": {"cell": {"a": 4.879, "b": 5.068, "c": 9.366, "beta": 119.34}, "sites": [["Zn", "2a", 0, 0, 0], ["Mn", "2d", 0.5, 0, 0.5], ["Mn", "4e", 0.2154, 0.047, 0.7044], ["O", "4e", 0.1429, 0.1399, 0.3023], ["O", "4e", 0.2256, 0.6868, 0.0449], ["O", "4e", 0.4339, 0.2703, 0.6237]], "relaxed_in": "r²SCAN+U (U = 1.7 eV on Mn)", "starting_structure": "a calculated one from the Alexandria database"}, "ground_state": {"method": "r²SCAN+U", "program": "dft", "energy_above_hull_meV_per_atom": 90, "magnetic_order": "antiferromagnetic"}, "notes_on_the_results": {"notes": ["By Löwdin's projections, Mn1's d orbitals hold 4.97 electrons, and dxy + dx²−y² − (dxz + dyz)/2 − dz² is +0.02, with z along the axis of Vzz; Mn2's d orbitals hold 5.03 electrons, and dxy + dx²−y² − (dxz + dyz)/2 − dz² is −0.29, with z along the axis of Vzz. These counts move charge from anions to cations, so they compare only between sites with like neighbours, and to about 0.03 electron. A positive imbalance makes Vzz more positive, but uneven p orbitals, which aren't counted, often outweigh it.", "Where the asymmetry is near 1, Vzz's sign and axis say little.", "The remaining notes are on the crystal's structure and ground state.", "The crystal's relaxation moved far from the starting structure.", "The electrons with a U may settle in several states, and this is the lowest that a search found in this cell."]}, "run_times": {"this_property": ["r²SCAN+U single point with electric field gradients (40 atoms, 112 k-points, spin-polarised): 47 s on 16 vCPUs (AMD EPYC).", "r²SCAN+U single point (40 atoms, 112 k-points, spin-polarised): 72 s on 16 vCPUs (AMD EPYC).", "Together these used 32 vCPU-minutes."]}}